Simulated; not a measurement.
{"title": "AsH₂C(CH₃)₃(g) → AsHC(CH₃)₃* + H*, at two neighbouring rebonded atoms at a step's foot (bare Si and bare Si) on otherwise H-covered Si(001)-2×1 with rebonded SB steps", "sort": "dissociative adsorption", "process": "epitaxy on Si from the vapour, or its doping, pretreatment or contamination", "equation": "AsH₂C(CH₃)₃(g) → AsHC(CH₃)₃* + H*", "surface": "H-covered Si(001)-2×1 with rebonded SB steps: a strip of the top layer, three dimers long, that repeats every eight surface spacings. The steps cross its dimer rows, and the lower terrace's first atoms are bonded to their edges. Each dangling bond bears H, except at the reacting site. The site is two neighbouring rebonded atoms at a step's foot (Si and Si), which are bare. What it costs to uncover a site isn't counted. In the equation, * marks a group on the surface.", "molecules": ["tert-butylarsine"], "series": [{"series": "dissociative adsorption, as the face changes (reaction: AsH₂C(CH₃)₃(g) → AsHC(CH₃)₃* + H*; crystal: Si; cover of the other sites: H)", "what_changes": "the face", "here": "(001)-2×1 with rebonded SB steps, at two neighbouring rebonded atoms at a step's foot (bare Si and bare Si)"}, {"series": "dissociative adsorption, as the reaction changes (crystal: Si; face: (001)-2×1 with rebonded SB steps; cover of the other sites: H; at two neighbouring rebonded atoms at a step's foot (bare Si and bare Si))", "what_changes": "the reaction", "here": "AsH₂C(CH₃)₃(g) → AsHC(CH₃)₃* + H*"}, {"series": "dissociative adsorption, as the cover of the other sites changes (reaction: AsH₂C(CH₃)₃(g) → AsHC(CH₃)₃* + H*; crystal: Si; face: (001)-2×1 with rebonded SB steps; at two neighbouring rebonded atoms at a step's foot (bare Si and bare Si))", "what_changes": "the cover of the other sites", "here": "H"}, {"series": "dissociative adsorption, as the site changes (reaction: AsH₂C(CH₃)₃(g) → AsHC(CH₃)₃* + H*; crystal: Si; face: (001)-2×1 with rebonded SB steps; cover of the other sites: H)", "what_changes": "the site", "here": "at two neighbouring rebonded atoms at a step's foot (bare Si and bare Si)"}], "method": {"slab": "The slab has 7 atomic layers, and was built at the bulk's r²SCAN+rVV10 lattice constants. Its lowest two layers are held, as is the underside's ending of H. The top's reconstruction and cover were chosen, and weren't tested against others. For this record DFT relaxed all but the 128 held atoms of the slab's 294 (Si₂₀₄H₉₀), in a periodic cell of 15.37 by 30.75 Å at 90° (4.73 nm²) that is 27.5 Å high.", "dft": "Plane-wave PAW DFT in our DFT code, with a cutoff of 510 eV (around which the plane waves fade out), the single k-point (0.25, 0.25), Gaussian smearing of 0.02 eV and a dipole correction. Each gas is one molecule in a box, at the same cutoff. Structures were converged on r²SCAN+rVV10's own forces, to 0.03 eV/Å unless a doubt says otherwise, by our optimiser, in which a learned potential only chooses the next point. Each energy is then a single point with a search for lower electronic states, magnetic ones included. The values in HSE06-D3(BJ), rev-vdW-DF2 and RPBE are such single points on r²SCAN+rVV10's structures, and not those methods' own minima or saddles. RPBE has no dispersion term, so can put a state that dispersion binds, as it does a large adsorbed molecule, far too high.", "search": "Paths were searched with the potential PET-MAD (PET-MAD-S 1.6, learned from r²SCAN without spin), with D3(BJ) added. From 2 choices of reacting atoms it relaxed 112 poses with the bonds half made, tried to climb from 16 of them to saddles, and drove the bonds from 10 other starts, and found 18 paths, repeats included. 4 of the lowest paths were then tried in DFT. The record gives one that runs downhill from the gas if there is one, and otherwise the lowest, preferring those without side reactions. Each saddle has a negative curvature in DFT, and was followed down on both sides. A lower path, or another reaction altogether, may exist. Any barrier between the gas and the path's start wasn't searched for in DFT.", "zero_point_terms": "They are harmonic, from the vibrations of 11 atoms at and around the reacting bonds, with all the others held. Each is for r²SCAN+rVV10's own states, and needn't suit a method whose value is between others. None is given for a value whose free molecule isn't wholly among those atoms."}, "known_errors": ["This sort of step missed our check against measurements. Against 3 measured activation energies of hydrides' and HCl's sticking on Si(001) and Ge(001), with zero-point terms added and the lowest of our mechanisms for each, r²SCAN+rVV10 was off by 0.33 eV on average (98% of their mean size), and too low in each. On the same structures the error was 0.26 eV (77%) in HSE06-D3(BJ), 0.21 eV (62%) in rev-vdW-DF2, 0.19 eV (57%) in RPBE. An apparent activation energy of sticking is only a rough measure of the saddle's energy from the gas.", "In 94 random steps of this kind, a second search with two to four times the tries found a path more than 0.1 eV lower, or one with no barrier, in 6, where barriers averaged 1.0 eV. Six slower ones hadn't ended, and neither search can find a mechanism that wasn't among its routes.", "On our structures, mostly of non-metals, VASP's single points repeated 133 of r²SCAN+rVV10's barriers to 0.008 eV on average (1% of their mean size), and 159 reaction energies to 0.012 eV (1%). A finer k-mesh moved such values by under 0.01 eV on average (under 1%), and by 0.17 eV at most.", "Energies are electronic ones, extrapolated to no smearing, with no zero-point, thermal or entropy terms and no spin–orbit coupling. They hold for this slab and coverage, and the slab's size wasn't varied for this case."], "doubts": ["Some of these results are doubtful; see the notes after them."], "reacting_bonds": {"site_and_mechanism": "AsHC(CH₃)₃ goes to a surface Si atom and H to the other", "bonds_to_form": ["As295–Si24", "H309–Si23"], "bonds_to_break": ["As295–H309"]}, "outcome": "One saddle was found on the path.", "values": [{"quantity": "barrier", "definition": "The energy of the saddle less that of the path's start.", "eV": {"r²SCAN+rVV10": 0.07, "HSE06-D3(BJ)": 0.07, "rev-vdW-DF2": 0.08, "RPBE": 0.09}, "agreement": "The slab's 3 methods with dispersion span 0.01 eV.", "zero_point_term_to_add_eV": {"r²SCAN+rVV10": -0.06}}, {"quantity": "saddle's energy from the gas", "definition": "The energy of the saddle less that of the reactants apart. It's negative where the saddle lies below the gas's level.", "eV": {"r²SCAN+rVV10": -1.2, "HSE06-D3(BJ)": -1.47, "rev-vdW-DF2": -1.26, "RPBE": -0.36}, "agreement": "The slab's 3 methods with dispersion agree on the sign, and span 0.27 eV, or 22% of r²SCAN+rVV10's value. RPBE, without dispersion, has the same sign as r²SCAN+rVV10."}, {"quantity": "reverse barrier", "definition": "The energy of the saddle less that of the path's end.", "eV": {"r²SCAN+rVV10": 1.73, "HSE06-D3(BJ)": 1.64, "rev-vdW-DF2": 1.64, "RPBE": 1.61}, "agreement": "The slab's 3 methods with dispersion span 0.09 eV, or 5% of r²SCAN+rVV10's value.", "zero_point_term_to_add_eV": {"r²SCAN+rVV10": -0.05}}, {"quantity": "adsorption energy", "definition": "The energy of the path's start less that of the reactants apart. It's negative where the gas binds. In that state Si24–As295 formed already, though none of the step's bonds has parted. Only places near the reacting sites were searched.", "eV": {"r²SCAN+rVV10": -1.27, "HSE06-D3(BJ)": -1.55, "rev-vdW-DF2": -1.34, "RPBE": -0.45}, "agreement": "The slab's 3 methods with dispersion agree on the sign, and span 0.28 eV, or 22% of r²SCAN+rVV10's value. RPBE, without dispersion, has the same sign as r²SCAN+rVV10."}, {"quantity": "reaction energy", "definition": "The energy of the path's end less that of the reactants apart. It's negative where the step releases energy. The product is the minimum in which this path ends, and may not be the lowest.", "eV": {"r²SCAN+rVV10": -2.94, "HSE06-D3(BJ)": -3.12, "rev-vdW-DF2": -2.9, "RPBE": -1.97}, "agreement": "The slab's 3 methods with dispersion agree on the sign, and span 0.22 eV, or 7% of r²SCAN+rVV10's value. RPBE, without dispersion, has the same sign as r²SCAN+rVV10."}], "rate_constants": {"about": "log₁₀ of rates in s⁻¹ over one saddle at one site, by harmonic transition-state theory. Each takes its method's energies, and r²SCAN+rVV10's quantum vibrations of the atoms that the zero-point terms cover, with those under 50 cm⁻¹ raised to that. The spread is that of the methods with dispersion. It isn't the whole error, since tunnelling, other paths, anharmonic motion and the other atoms' entropy are left out. None is given where a barrier is too low for the theory, or from a molecule that the method binds by under 3kT. They haven't been checked against measurements, and aren't rates of growth or etching.", "tables": [{"of": "Backwards from the path's end over the saddle.", "rates": [{"celsius": 400, "log10_per_second": {"r²SCAN+rVV10": 0.1, "HSE06-D3(BJ)": 0.8, "rev-vdW-DF2": 0.8, "RPBE": 1.0}, "spread_in_decades": 0.7}, {"celsius": 600, "log10_per_second": {"r²SCAN+rVV10": 3.0, "HSE06-D3(BJ)": 3.5, "rev-vdW-DF2": 3.5, "RPBE": 3.7}, "spread_in_decades": 0.5}, {"celsius": 800, "log10_per_second": {"r²SCAN+rVV10": 4.9, "HSE06-D3(BJ)": 5.3, "rev-vdW-DF2": 5.3, "RPBE": 5.4}, "spread_in_decades": 0.4}, {"celsius": 1000, "log10_per_second": {"r²SCAN+rVV10": 6.1, "HSE06-D3(BJ)": 6.5, "rev-vdW-DF2": 6.5, "RPBE": 6.6}, "spread_in_decades": 0.4}]}]}, "notes": ["In the potential, 5 of the 18 paths that were found reached the product with no saddle."], "states": {"about": "All of these are r²SCAN+rVV10's, unless a key names another method. An atom's number is its place in the cell, and a bonded neighbour is any atom within about 1.3 times the sum of the covalent radii, which at a saddle can be a mere contact. Energies count from the surface before the step, with any arriving gas far away. An imaginary wavenumber is from DFT's curvature along a direction that the optimiser's model gave, so its size is a lower limit. Stiff vibrations are the harmonic ones above 1300 cm⁻¹, of the atoms around the reacting bonds alone. Bader's charges are left out where their basins were doubtful, and on a slab with covalent bonds between like atoms, where their signs can mislead. Löwdin's are on another scale, and are too positive by the electrons that their orbitals miss, as their mean shows. Atoms' moments are Hirshfeld's. A slab's gap and edges are those of the whole thin slab at its k-points, surface states and underside included, so they aren't the material's own. Those points omit Γ, so they can overstate even the slab's gap, and serve only to compare states. Where a molecule has no bound empty level, its LUMO is a state of its box. The dipole is the whole cell's, and is positive where its positive end is on top.", "in_order": [{"state": "the surface before the step", "is": "a minimum", "bonded_neighbours_Å": {"Si23": "Si55 2.37, Si54 2.38, Si27 2.50", "Si24": "Si55 2.37, Si56 2.38, Si28 2.50"}, "loewdin_charges_e": {"Si23": 0.04, "Si24": 0.04, "mean of all atoms": 0.04}, "moments_muB": {"cell": 0.0, "Si24": 0.59, "Si23": -0.59}, "gap_eV": {"r²SCAN+rVV10": 1.2, "HSE06-D3(BJ)": 1.56}, "band_edges_from_the_vacuum_eV": {"r²SCAN+rVV10": {"highest_filled": -5.09, "lowest_empty": -3.89}, "HSE06-D3(BJ)": {"highest_filled": -5.27, "lowest_empty": -3.71}}, "dipole_e_Å": 0.45}, {"state": "the arriving gas", "is": "a molecule of AsC₄H₁₁", "lengths_Å": {"As295–H309": 1.52}, "stiff_vibrations_per_cm": [2159, 2173], "bonded_neighbours_Å": {"As295": "H310 1.52, H309 1.52, C296 2.01", "H309": "As295 1.52"}, "loewdin_charges_e": {"As295": 0.2, "H309": 0.0, "mean of all atoms": 0.03}, "homo_lumo_gap_eV": {"r²SCAN+rVV10": 5.76, "HSE06-D3(BJ)": 5.99}}, {"state": "the path's start", "is": "a minimum", "energy_eV": -1.27, "lengths_Å": {"As295–Si24": 2.39, "H309–Si23": 3.51, "As295–H309": 1.5}, "stiff_vibrations_per_cm": [2232, 2260], "bonded_neighbours_Å": {"Si23": "Si55 2.42, Si54 2.45, Si27 2.59", "Si24": "Si55 2.39, Si56 2.39, Si28 2.50, As295 2.39", "As295": "H309 1.50, H310 1.50, C296 1.98, Si24 2.39", "H309": "As295 1.50"}, "loewdin_charges_e": {"Si23": -0.25, "Si24": 0.1, "As295": 0.55, "H309": 0.06, "mean of all atoms": 0.04}, "gap_eV": {"r²SCAN+rVV10": 0.92, "HSE06-D3(BJ)": 1.32}, "dipole_e_Å": 1.21}, {"state": "the saddle", "is": "a saddle", "energy_eV": -1.2, "lengths_Å": {"As295–Si24": 2.36, "H309–Si23": 2.24, "As295–H309": 1.59}, "angles_deg": {"H309–As295–Si24": 98, "As295–H309–Si23": 140}, "imaginary_wavenumber_per_cm": 95, "stiff_vibrations_per_cm": [1501, 2221], "bonded_neighbours_Å": {"Si23": "Si55 2.42, Si54 2.44, Si27 2.57", "Si24": "As295 2.36, Si56 2.39, Si55 2.40, Si28 2.49", "As295": "H310 1.50, H309 1.59, C296 1.99, Si24 2.36", "H309": "As295 1.59"}, "loewdin_charges_e": {"Si23": -0.22, "Si24": 0.1, "As295": 0.48, "H309": 0.03, "mean of all atoms": 0.04}, "gap_eV": {"r²SCAN+rVV10": 0.97, "HSE06-D3(BJ)": 1.35}, "dipole_e_Å": 1.12}, {"state": "the path's end", "is": "a minimum", "energy_eV": -2.94, "lengths_Å": {"As295–Si24": 2.37, "H309–Si23": 1.49, "As295–H309": 3.66}, "stiff_vibrations_per_cm": [2136, 2158], "bonded_neighbours_Å": {"Si23": "H309 1.49, Si55 2.38, Si54 2.40, Si27 2.50", "Si24": "As295 2.37, Si55 2.39, Si56 2.41, Si28 2.50", "As295": "H310 1.52, C296 2.02, Si24 2.37", "H309": "Si23 1.49"}, "loewdin_charges_e": {"Si23": 0.17, "Si24": 0.11, "As295": 0.14, "H309": -0.05, "mean of all atoms": 0.04}, "gap_eV": {"r²SCAN+rVV10": 1.42, "HSE06-D3(BJ)": 1.86}, "dipole_e_Å": 0.62}]}, "structures": {"about": "Positions in Å of the reacting groups and the atoms that hold them, with the vacuum along +z. The slab is periodic in its plane, so two bonded atoms may be printed a cell apart. The minima and saddles are r²SCAN+rVV10's.", "the path's start": "Si23 7.70 10.51 14.10; Si24 11.46 10.70 13.52; Si27 7.75 13.05 13.60; Si28 11.46 13.20 13.50; Si54 5.86 9.90 12.61; Si55 9.45 9.87 12.55; Si56 13.48 9.87 12.55; As295 11.41 10.32 15.88; C296 11.44 8.51 16.68; C297 12.73 7.85 16.21; H298 12.79 6.84 16.61; H299 12.77 7.77 15.12; H300 13.61 8.40 16.55; C301 11.42 8.65 18.20; H302 11.44 7.65 18.65; H303 12.28 9.20 18.57; H304 10.51 9.15 18.55; C305 10.19 7.79 16.17; H306 10.16 6.78 16.59; H307 9.27 8.31 16.45; H308 10.20 7.69 15.08; H309 10.22 11.00 16.50; H310 12.54 11.04 16.56", "the saddle": "Si23 7.72 10.54 14.04; Si24 11.47 10.70 13.56; Si27 7.76 13.07 13.59; Si28 11.46 13.19 13.51; Si54 5.85 9.89 12.61; Si55 9.48 9.88 12.51; Si56 13.48 9.86 12.57; As295 10.85 10.32 15.81; C296 10.99 8.55 16.70; C297 12.40 8.02 16.47; H298 12.49 7.03 16.95; H299 12.61 7.89 15.41; H300 13.16 8.67 16.90; C301 10.70 8.76 18.18; H302 10.73 7.79 18.68; H303 11.45 9.40 18.66; H304 9.72 9.19 18.35; C305 9.93 7.68 16.05; H306 9.97 6.68 16.49; H307 8.92 8.08 16.20; H308 10.09 7.57 14.98; H309 9.28 10.54 15.65; H310 11.41 11.32 16.79", "the path's end": "Si23 7.71 10.64 13.74; Si24 11.50 10.67 13.76; Si27 7.75 13.14 13.57; Si28 11.47 13.16 13.53; Si54 5.77 9.88 12.56; Si55 9.61 9.86 12.54; Si56 13.45 9.88 12.58; As295 11.22 10.53 16.11; C296 11.48 8.59 16.60; C297 12.73 7.99 15.98; H298 12.86 6.96 16.31; H299 12.68 7.98 14.89; H300 13.63 8.55 16.27; C301 11.58 8.56 18.12; H302 11.67 7.52 18.46; H303 12.46 9.10 18.48; H304 10.69 8.99 18.59; C305 10.22 7.85 16.14; H306 10.25 6.81 16.48; H307 9.32 8.31 16.54; H308 10.14 7.84 15.05; H309 7.71 10.15 15.15; H310 12.65 10.97 16.37"}, "notes_on_the_results": {"doubts": ["Another proposed path, which might be lower, came to nothing in DFT. The path has a hump, at which no saddle was found."]}, "run_times": ["relaxations with the learned potential PET-MAD and D3(BJ) (294 atoms): 71 s on 8 vCPUs (AMD EPYC).", "r²SCAN+rVV10 relaxation in our DFT code, with the learned potential PET-MAD choosing the steps, 4 runs (294 atoms): 147 to 1,146 s each on 16 vCPUs (AMD EPYC, Intel Xeon).", "a run of our DFT code that needed more memory, 6 runs (294 to 310 atoms): 216 to 570 s each on 16 vCPUs (AMD EPYC, Intel Xeon).", "r²SCAN+rVV10 single point in our DFT code, with a search for lower electronic states, 11 runs (294 to 310 atoms): 301 to 1,131 s each on 32 vCPUs (AMD EPYC, Intel Xeon).", "search for the step's paths with the learned potential PET-MAD and D3(BJ) (310 atoms): 4,377 s on 16 vCPUs (Intel Xeon).", "r²SCAN+rVV10 relaxation in our DFT code, with the learned potential PET-MAD choosing the steps, 4 runs (294 to 310 atoms): 431 to 1,300 s each on 32 vCPUs (AMD EPYC, Intel Xeon).", "r²SCAN+rVV10 relaxation of a molecule in our DFT code, with the learned potential PET-MAD choosing the steps (16 atoms): 36 s on 8 vCPUs (AMD EPYC).", "r²SCAN+rVV10 single point of a molecule in our DFT code, with a search for lower electronic states (16 atoms): 24 s on 8 vCPUs (AMD EPYC).", "r²SCAN+rVV10 search for saddles and their ends in our DFT code, with the learned potential PET-MAD choosing the steps (310 atoms): 19,876 s on 32 vCPUs (AMD EPYC).", "rev-vdW-DF2 single point of a molecule in our DFT code, with a search for lower electronic states (16 atoms): 18 s on 8 vCPUs (AMD EPYC).", "RPBE single point of a molecule in our DFT code, with a search for lower electronic states (16 atoms): 15 s on 8 vCPUs (AMD EPYC).", "HSE06-D3(BJ) single point of a molecule in our DFT code, with a search for lower electronic states (16 atoms): 27 s on 8 vCPUs (AMD EPYC).", "rev-vdW-DF2 single point in our DFT code, with a search for lower electronic states (294 atoms): 309 s on 32 vCPUs (AMD EPYC).", "RPBE single point in our DFT code, with a search for lower electronic states (294 atoms): 213 s on 32 vCPUs (AMD EPYC).", "HSE06-D3(BJ) single point in our DFT code, with a search for lower electronic states (294 atoms): 51 s on one H200.", "rev-vdW-DF2 single points on 3 structures in our DFT code, with a search for lower electronic states (310 atoms): 1,004 s on 32 vCPUs (Intel Xeon).", "RPBE single points on 3 structures in our DFT code, with a search for lower electronic states (310 atoms): 1,188 s on 32 vCPUs (Intel Xeon).", "HSE06-D3(BJ) single points on 3 structures in our DFT code, with a search for lower electronic states (310 atoms): 158 s on one H200.", "r²SCAN+rVV10 force constants by finite differences in our DFT code, 3 runs (310 atoms): 3,340 to 6,104 s each on 16 vCPUs (AMD EPYC, Intel Xeon).", "r²SCAN+rVV10 force constants by finite differences in our DFT code (16 atoms): 74 s on 8 vCPUs (AMD EPYC).", "r²SCAN+rVV10 force constants by finite differences in our DFT code (294 atoms): 4,057 s on 32 vCPUs (AMD EPYC)."]}